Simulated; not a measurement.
{"formula": "MgV2O4", "space_group": "Cm", "property": "electronic permittivity and Born charges", "method": {"name": "HSE06 perturbation theory, with the ions held, on the structure from r²SCAN+U (U = 1 eV on V), in its magnetic order", "program": "dft", "known_error": "In our tests of HSE06 on 15 magnetic insulators, beside four in which it gave no value or didn't finish, the electronic permittivity was typically 6% from the measured one, and no crystal's mean error was much over 10%, except in two compounds of Eu, whose values were 20 and 51% too high."}, "notes": ["The indices and the reflectance, at normal incidence, hold well below the gap and above the vibrations, and the polarisability is by Clausius and Mossotti's relation. A single permittivity is a mean over directions, and the single index and the reflectance follow from the mean electronic permittivity. The principal indices are listed lowest first, and the birefringence is their spread.", "Tensors have x along a and y in the plane of a and b, and a Born tensor is that of the atom at its site's listed position, with a row for each direction of the field. An element's sites are numbered in the structure's order.", "The structure's stability wasn't tested in HSE06.", "The remaining notes are on the crystal's structure and ground state.", "In our tests on oxides, the gap in r²SCAN with a U missed measured ones by 0.5 eV on average, and was about as often too wide as too narrow.", "r²SCAN+U can choose the wrong magnetic order, or give one to a crystal that really has none.", "With a U, an order of the d orbitals can distort a crystal far more than it really does."], "caution": "Some of these results are doubtful; see the notes after them.", "structure": {"cell": {"a": 10.288, "b": 5.924, "c": 5.953, "beta": 124.63}, "sites": [["Mg", "2a", 0, 0, 0], ["Mg", "2a", 0.3761, 0, 0.1272], ["V", "2a", 0.0006, 0, 0.4926], ["V", "2a", 0.6218, 0, 0.8655], ["V", "4b", 0.2474, 0.2461, 0.4946], ["O", "2a", 0.243, 0, 0.2673], ["O", "2a", 0.2435, 0, 0.7252], ["O", "2a", 0.7518, 0, 0.2578], ["O", "2a", 0.7535, 0, 0.73], ["O", "4b", 0.0106, 0.2313, 0.2664], ["O", "4b", 0.4907, 0.2645, 0.7328]], "relaxed_in": "r²SCAN+U (U = 1 eV on V)", "starting_structure": "a calculated one from the Alexandria database"}, "values": {"electronic_permittivity": 4.32, "refractive_index": 2.08, "principal_refractive_indices": [2.007, 2.101, 2.129], "birefringence": 0.122, "reflectance_below_the_gap": 0.123, "electronic_polarisability_Å3_per_formula_unit": 9.37, "electronic_permittivity_tensor": [[4.41, 0, -0.04], [0, 4.53, 0], [-0.04, 0, 4.03]], "born_charges_e": [{"site": "Mg1", "mean": 2.06, "tensor": [[1.81, 0, -0.04], [0, 1.79, 0], [0.03, 0, 2.57]]}, {"site": "Mg2", "mean": 2.19, "tensor": [[2.09, 0, -0.04], [0, 2.1, 0], [-0.03, 0, 2.38]]}, {"site": "V1", "mean": 3.25, "tensor": [[3.43, 0, -0.66], [0, 3.67, 0], [-0.42, 0, 2.66]]}, {"site": "V2", "mean": 3.8, "tensor": [[3.54, 0, 0], [0, 3.7, 0], [0.04, 0, 4.17]]}, {"site": "V3", "mean": 3.24, "tensor": [[3.3, 0.03, 0.19], [0.03, 3.75, 0.51], [0.04, 0.22, 2.66]]}, {"site": "O1", "mean": -2.07, "tensor": [[-1.71, 0, 0.29], [0, -2.53, 0], [0.29, 0, -1.95]]}, {"site": "O2", "mean": -1.99, "tensor": [[-1.96, 0, 0.06], [0, -2.08, 0], [0.03, 0, -1.94]]}, {"site": "O3", "mean": -2.47, "tensor": [[-1.92, 0, 0.06], [0, -2.12, 0], [0.11, 0, -3.36]]}, {"site": "O4", "mean": -2.37, "tensor": [[-2.54, 0, 0.64], [0, -2.51, 0], [0.57, 0, -2.05]]}, {"site": "O5", "mean": -2.05, "tensor": [[-2.23, -0.31, -0.07], [-0.36, -2.04, 0.25], [-0.09, 0.25, -1.88]]}, {"site": "O6", "mean": -2.39, "tensor": [[-2.43, 0.17, -0.28], [0.22, -2.72, 0.62], [-0.26, 0.58, -2.03]]}]}, "ground_state": {"method": "r²SCAN+U", "program": "dft", "energy_above_hull_meV_per_atom": 38, "magnetic_order": "antiferromagnetic"}, "notes_on_the_results": {"notes": ["Where the gap without exact exchange is narrow or closed, as it is here, HSE06's electronic permittivity can be far off.", "The remaining notes are on the crystal's structure and ground state.", "The crystal's structure is within 0.1 Å of space group R3m.", "The crystal's relaxation began in space group R3m with 14 atoms in the primitive cell, and didn't keep that symmetry.", "The crystal lies 38 meV per atom above another structure of this formula, one from the Materials Project in space group I4_1/a."]}, "run_times": {"this_property": ["HSE06 single point (28 atoms, 30 k-points, spin-polarised): 13 min on 16 vCPUs (AMD EPYC).", "HSE06 DFPT permittivity and Born charges with their ground state (28 atoms, 30 k-points, further k-points of its own for the field's response, spin-polarised): 14 min on 32 vCPUs (AMD EPYC).", "Together these used 11 vCPU-hours."]}}